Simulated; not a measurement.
{"formula": "Hg3BeTe4", "space_group": "P-43m", "property": "relaxed structure and formation energy", "method": {"name": "r²SCAN+rVV10", "program": "our DFT code", "known_error": "On compounds with a large volume per atom in our tests, it missed measured formation enthalpies by 0.06 eV per atom and volumes by 1.7% on average. Its competing phases and elements may have used one too. Put on one zero, their energies agreed within 0.13 meV per atom in nine of ten, but about one magnetic run in fifty ended in another state."}, "notes": ["A learned potential took the relaxation's first steps, and DFT finished it. No distortion of lower symmetry was looked for, except any that an order of spins or orbitals brings, so the crystal may be unstable against one.", "The values with spin–orbit coupling rest on a further run, with no atom moved. All the others leave it out. In our tests on six compounds, our DFT code and VASP differed by 0.01 eV per atom on average in the coupling's effect on the formation energy.", "The hull is built from a list of measured and predicted phases of these elements, in the same method. Most of those were relaxed by a learned potential and then loosely by DFT, which in a few left the potential's cell as it was.", "The formation energy is relative to solid Hg, hcp Be and trigonal Te.", "Our list of phases has no other structure of this formula, so none was compared.", "Its two gaps alone don't show whether spin–orbit coupling has inverted the bands.", "Without spin–orbit coupling, a narrow gap in r²SCAN+rVV10 of a compound of Sb, Te, Hg or Tl can be too wide as well as too narrow.", "With spin–orbit coupling a gap in r²SCAN+rVV10 is usually too narrow, unless the bands are inverted, so it needn't be nearer the real one than the gap without."], "caution": "Some of these results are doubtful; see the notes after them.", "values": {"formation_energy_eV_per_atom": -0.208, "energy_above_hull_meV_per_atom": 28, "cohesive_energy_eV_per_atom": 2.22, "band_gap_eV": 0.52, "gap_is_direct": true, "least_direct_gap_eV": 0.52, "density_g_per_cm3": 7.46, "volume_Å3_per_atom": 31.18, "magnetic_order": "none", "formation_energy_with_spin_orbit_eV_per_atom": -0.219, "band_gap_with_spin_orbit_eV": 0.27, "least_direct_gap_with_spin_orbit_eV": 0.27, "dimensions_of_bonding": 3, "is_polar": false, "nearest_neighbours_Å": {"Be–Te": 2.47, "Hg–Te": 2.82}, "neighbours": {"Hg": "4 Te at 2.82 Å [HgTe₄ tetrahedron, angles 105 to 119°]", "Be": "4 Te at 2.47 Å [BeTe₄ tetrahedron]", "Te": "1 Be at 2.47 Å and 3 Hg at 2.82 Å"}, "lowest_mixture_of_other_formulas": [{"formula": "HgTe", "space_group": "F-43m", "share_of_atoms": 0.75, "formation_energy_eV_per_atom": -0.161, "structure_is_from": "the Materials Project"}, {"formula": "BeTe", "space_group": "F-43m", "share_of_atoms": 0.25, "formation_energy_eV_per_atom": -0.461, "structure_is_from": "the Materials Project"}], "energy_above_that_mixture_meV_per_atom": 28}, "structure": {"cell": {"a": 6.295}, "sites": [["Hg", "3c", 0, 0.5, 0.5], ["Be", "1a", 0, 0, 0], ["Te", "4e", 0.227, 0.227, 0.227]], "relaxed_in": "r²SCAN+rVV10", "before_relaxation": {"source": "a calculated one, made by putting other elements into a structure from the Materials Project or the Crystallography Open Database and relaxing it with the learned potential PET-OMat", "space_group": "P-43m", "cell": {"a": 6.401}, "sites": [["Hg", "3c", 0, 0.5, 0.5], ["Be", "1a", 0, 0, 0], ["Te", "4e", 0.2254, 0.2254, 0.2254]]}}, "notes_on_the_results": {"notes": ["With a gap as narrow as this crystal's, r²SCAN+rVV10 can put the wrong valley lowest, as it does in Ge.", "Through its 4 Te, Hg shares corners with 8 Hg (Hg–Te–Hg 104°) and 4 Be. Through its 4 Te, Be shares corners with 12 Hg.", "No moments survive from a start with parallel spins.", "The band gap is direct, at Γ."]}, "run_times": {"relaxation_and_ground_state": ["Our DFT code, r²SCAN+rVV10 single point, 3 runs (8 atoms): from 6 s (54 k-points) to 11 s (54 k-points, spin-polarised) on 4 vCPUs (AMD EPYC), summing to 26 s.", "Our DFT code, r²SCAN+rVV10 relaxation (8 atoms, 5×5×5 k-mesh, 5 steps): 9 s on 4 vCPUs (AMD EPYC).", "Our DFT code, r²SCAN+rVV10 single point with band energies, 2 runs (8 atoms, 5×5×5 k-mesh): 7 s (bands at 2 k-points) and 18 s (bands at 36 k-points) on 4 vCPUs.", "Our DFT code, r²SCAN+rVV10+SOC single point with band energies (8 atoms, 54 k-points, bands at 6 k-points): 28 s on 4 vCPUs (Intel Xeon).", "Our DFT code, r²SCAN+rVV10+SOC single point with band energies (8 atoms, 54 k-points, with a search for the band edges over many further k-points): 8 s on 16 vCPUs (AMD EPYC).", "Together these used 8.0 vCPU-minutes."]}}